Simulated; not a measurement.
{"formula": "SmRhH6", "space_group": "R-3m", "property": "electric field gradients and quadrupole couplings", "method": {"name": "r²SCAN", "program": "our DFT code", "known_error": "In our tests on 74 crystals, 83 quadrupole couplings of various elements lay typically 10% from the measured ones, and within 25% four times in five, though small ones can be far off."}, "notes": ["The gradients are for atoms at rest. Vzz is the tensor's principal value of largest size. A coupling is the size of eQVzz/h, for the isotope's tabulated quadrupole moment Q (Stone, IAEA, INDC(NDS)-0833, 2021).", "Our tests had no ²H.", "Any hyperfine field from the 4f moments of Sm is left out.", "The remaining notes are on the crystal's structure and ground state.", "Sm is calculated as trivalent, with its 4f electrons held in the core, so their moment and levels are left out. Its PAW file is pslibrary's, regenerated with an added f projector that was set by agreement with VASP.", "Sm's empty 4f level may really lie below the conduction band, and narrow the gap.", "The gap in r²SCAN is typically 20 to 30% too narrow, by our tests."], "structure": {"cell": {"a": 4.505, "c": 11.689}, "sites": [["Sm", "3a", 0, 0, 0], ["Rh", "3b", 0, 0, 0.5], ["H", "18h", 0.1594, 0.8406, 0.2444]], "relaxed_in": "r²SCAN", "starting_structure": "a calculated one from the Alexandria database"}, "values": {"sites": {"Sm": {"Vzz_1e21_V_per_m2": null}, "Rh": {"Vzz_1e21_V_per_m2": -1.08, "asymmetry": 0.0}, "H": {"Vzz_1e21_V_per_m2": 1.06, "asymmetry": 0.33, "Vzz_axis": "towards a neighbouring Rh", "isotope": "2H", "quadrupole_coupling_size_MHz": 0.074, "highest_NQR_line_MHz": 0.061}}}, "ground_state": {"method": "r²SCAN", "program": "our DFT code", "energy_above_hull_meV_per_atom": 0, "magnetic_order_without_4f_moments": "none"}, "notes_on_the_results": {"notes": ["In 10²¹ V/m², Vzz comes out as +6.36 (asymmetry 0.00) at Sm. That isn't given as a value, since the 4f electrons are frozen as a round shell, which leaves out their own gradient."]}, "run_times": {"this_property": ["Our DFT code, r²SCAN single point with electric field gradients (8 atoms, 8×8×8 k-mesh): 6 s on 4 vCPUs (Intel Xeon)."]}}